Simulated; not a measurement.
{"material": "amorphous Al₀.₅Si₀.₅O₁.₅N₀.₁₇ on GaN", "family": "amorphous insulators on GaN and silicon carbide", "design": {"channel": "GaN", "host": "Al", "guest": "Si", "share": 0.5, "nitrogen": 0.1}, "what": "one periodic stack of amorphous Al₀.₅Si₀.₅O₁.₅N₀.₁₇ and GaN(0001), with two interfaces", "formula": "Al24Ga120H18N128O81Si24", "method": "Quenched from the melt with the learned potential PET-MAD, and partly relaxed in r²SCAN with the channel's inner planes held. The barriers use this stack's line-up, HSE06 edges for the channel, and dielectric-dependent PBE0 edges for the vibrating glass. The channel is two mirrored halves, whose backs are capped with hydrogen and face each other across a gap.", "check_against_measurements": {"summary": "Barriers for holes were compared with 18 photoemission values from three groups, mostly of simple oxides on GaN. A change of insulator within one group's values was 0.63 eV off, against 1.03 eV for predicting no change, but among the metal oxides alone it was hardly better than predicting no change. Barriers for electrons failed the same check (1.6 eV off, no better than no change), and oxynitrides, the interface's own dipole and the other properties are unchecked.", "properties": {"barrier for holes": {"bar": "missed, with an error in a change of 0.63 eV, where 0.5 was allowed and predicting no change gives 1.03", "least_change_taken_as_resolved": "0.65 eV"}}, "failed": {"barrier for electrons": "an error in a change of 1.63 eV, against a bar of 0.50 and 1.60 for predicting no change"}}, "known_limit": "Against 12 measured cases on GaN and SiC, ten of this method's conduction edges were within about 0.8 eV, as often high as low. MgO's was about 3 eV too low, and that of an oxide of Al and Ti 1.5 eV too high. So a change in the barrier for electrons between insulators was no better than predicting none.", "caveats": ["By our own rule, a cell is partly crystallised if its cations' strongest Bragg peak is over half a perfect crystal's. Glassy ones have 0.15 to 0.4 of it, and some lie between.", "The hybrid's gaps of these glasses can miss those of real films by about 2 eV either way. Silica's is 9.9 eV against a measured 8.9 (Afanas'ev and Stesmans, 2000), and MgO's barriers on GaN are 2.3 eV for holes and 0.1 for electrons, against a measured 1.2 and 2.8 (Supardan and colleagues, 2019)."], "against_photoemission": "This very pair wasn't compared. In the check's Al₂O₃ on GaN, the insulator's conduction edge over the channel's valence edge is 0.13 eV above the median of 3 series of measurements (whose values span 0.8 eV), and the barrier for holes is within 0.1 eV of the median of 2 series of measurements (whose values span 0.8 eV). In the check's Al₀.₆₄Ti₀.₃₆O₁.₆₈ on GaN, the insulator's conduction edge over the channel's valence edge is 1.55 eV above one group's measured value, and the barrier for holes is 0.66 eV above one group's measured value. In the check's SiO₂ on GaN, the barrier for holes is within 0.1 eV of the median of 2 series of measurements (whose values span 1.2 eV). Nitrogen moves the valence edge, and this design may miss by another amount.", "quench_ps": 13.8, "partly_crystallised": false, "strongest_bragg_peak_of_the_cations": 0.255, "barriers_ev": {"electrons": 3.293, "holes": 1.041}, "r2scan_gap_at_one_k_point_ev": 1.225, "largest_force_left_ev_angstrom": 0.162, "structure_from_learned_potential": {"lattice_angstrom": [[9.567, 5.524, 0.0], [-9.567, 5.524, 0.0], [0.0, 0.0, 46.569]], "sites_fractional": [["Ga", 0.0087, 0.5068, 0.606], ["Ga", 0.168, 0.8304, 0.603], ["Ga", 0.9941, 0.0005, 0.6036], ["Ga", 0.1817, 0.3386, 0.6015], ["Ga", 0.3373, 0.6716, 0.5999], ["Ga", 0.3298, 0.1635, 0.6022], ["Ga", 0.484, 0.4886, 0.6017], ["Ga", 0.6654, 0.8294, 0.6001], ["Ga", 0.5041, 0.003, 0.6019], ["Ga", 0.6722, 0.3362, 0.604], ["Ga", 0.8348, 0.6662, 0.606], ["Ga", 0.8348, 0.1654, 0.5984], ["N", 0.1672, 0.6685, 0.5878], ["N", 0.3331, 0.999, 0.5894], ["N", 0.1642, 0.1636, 0.5889], ["N", 0.3345, 0.5068, 0.5856], ["N", 0.5033, 0.8386, 0.5876], ["N", 0.5007, 0.3299, 0.59], ["N", 0.6614, 0.6552, 0.5905], ["N", 0.8325, 0.9976, 0.5861], ["N", 0.6681, 0.1701, 0.5876], ["N", 0.8397, 0.5026, 0.5905], ["N", 0.0012, 0.8349, 0.591], ["N", 0.0084, 0.3372, 0.5913], ["Ga", 0.166, 0.6667, 0.5465], ["Ga", 0.333, 0.9994, 0.5469], ["Ga", 0.1656, 0.1655, 0.5468], ["Ga", 0.3338, 0.5011, 0.545], ["Ga", 0.5006, 0.8345, 0.5461], ["Ga", 0.5008, 0.3328, 0.5472], ["Ga", 0.6665, 0.6644, 0.5474], ["Ga", 0.8337, 0.9995, 0.5455], ["Ga", 0.6661, 0.1672, 0.5463], ["Ga", 0.8348, 0.5007, 0.5481], ["Ga", 0.0, 0.8335, 0.5479], ["Ga", 0.0022, 0.3356, 0.5474], ["N", 0.0, 0.5, 0.533], ["N", 0.1667, 0.8333, 0.533], ["N", 0.0, 0.0, 0.533], ["N", 0.1667, 0.3333, 0.533], ["N", 0.3333, 0.6667, 0.533], ["N", 0.3333, 0.1667, 0.533], ["N", 0.5, 0.5, 0.533], ["N", 0.6667, 0.8333, 0.533], ["N", 0.5, 0.0, 0.533], ["N", 0.6667, 0.3333, 0.533], ["N", 0.8333, 0.6667, 0.533], ["N", 0.8333, 0.1667, 0.533], ["Ga", 0.0, 0.5, 0.491], ["Ga", 0.1667, 0.8333, 0.491], ["Ga", 0.0, 0.0, 0.491], ["Ga", 0.1667, 0.3333, 0.491], ["Ga", 0.3333, 0.6667, 0.491], ["Ga", 0.3333, 0.1667, 0.491], ["Ga", 0.5, 0.5, 0.491], ["Ga", 0.6667, 0.8333, 0.491], ["Ga", 0.5, 0.0, 0.491], ["Ga", 0.6667, 0.3333, 0.491], ["Ga", 0.8333, 0.6667, 0.491], ["Ga", 0.8333, 0.1667, 0.491], ["N", 0.1667, 0.6667, 0.4772], ["N", 0.3333, 1.0, 0.4772], ["N", 0.1667, 0.1667, 0.4772], ["N", 0.3333, 0.5, 0.4772], ["N", 0.5, 0.8333, 0.4772], ["N", 0.5, 0.3333, 0.4772], ["N", 0.6667, 0.6667, 0.4772], ["N", 0.8333, 1.0, 0.4772], ["N", 0.6667, 0.1667, 0.4772], ["N", 0.8333, 0.5, 0.4772], ["N", 0.0, 0.8333, 0.4772], ["N", 1.0, 0.3333, 0.4772], ["Ga", 0.1667, 0.6667, 0.4352], ["Ga", 0.3333, 1.0, 0.4352], ["Ga", 0.1667, 0.1667, 0.4352], ["Ga", 0.3333, 0.5, 0.4352], ["Ga", 0.5, 0.8333, 0.4352], ["Ga", 0.5, 0.3333, 0.4352], ["Ga", 0.6667, 0.6667, 0.4352], ["Ga", 0.8333, 1.0, 0.4352], ["Ga", 0.6667, 0.1667, 0.4352], ["Ga", 0.8333, 0.5, 0.4352], ["Ga", 0.0, 0.8333, 0.4352], ["Ga", 1.0, 0.3333, 0.4352], ["N", 0.0, 0.5, 0.4214], ["N", 0.1667, 0.8333, 0.4214], ["N", 0.0, 0.0, 0.4214], ["N", 0.1667, 0.3333, 0.4214], ["N", 0.3333, 0.6667, 0.4214], ["N", 0.3333, 0.1667, 0.4214], ["N", 0.5, 0.5, 0.4214], ["N", 0.6667, 0.8333, 0.4214], ["N", 0.5, 0.0, 0.4214], ["N", 0.6667, 0.3333, 0.4214], ["N", 0.8333, 0.6667, 0.4214], ["N", 0.8333, 0.1667, 0.4214], ["Ga", 0.0, 0.5, 0.3794], ["Ga", 0.1667, 0.8333, 0.3794], ["Ga", 0.0, 0.0, 0.3794], ["Ga", 0.1667, 0.3333, 0.3794], ["Ga", 0.3333, 0.6667, 0.3794], ["Ga", 0.3333, 0.1667, 0.3794], ["Ga", 0.5, 0.5, 0.3794], ["Ga", 0.6667, 0.8333, 0.3794], ["Ga", 0.5, 0.0, 0.3794], ["Ga", 0.6667, 0.3333, 0.3794], ["Ga", 0.8333, 0.6667, 0.3794], ["Ga", 0.8333, 0.1667, 0.3794], ["N", 0.1667, 0.6667, 0.3657], ["N", 0.3333, 1.0, 0.3657], ["N", 0.1667, 0.1667, 0.3657], ["N", 0.3333, 0.5, 0.3657], ["N", 0.5, 0.8333, 0.3657], ["N", 0.5, 0.3333, 0.3657], ["N", 0.6667, 0.6667, 0.3657], ["N", 0.8333, 1.0, 0.3657], ["N", 0.6667, 0.1667, 0.3657], ["N", 0.8333, 0.5, 0.3657], ["N", 0.0, 0.8333, 0.3657], ["N", 1.0, 0.3333, 0.3657], ["H", 0.3333, 1.0, 0.3438], ["H", 0.1667, 0.1667, 0.3438], ["H", 0.3333, 0.5, 0.3438], ["H", 0.5, 0.8333, 0.3438], ["H", 0.6667, 0.6667, 0.3438], ["H", 0.6667, 0.1667, 0.3438], ["H", 0.8333, 0.5, 0.3438], ["H", 0.0, 0.8333, 0.3438], ["H", 1.0, 0.3333, 0.3438], ["Ga", 0.9943, 0.5027, 0.0003], ["Ga", 0.1692, 0.8337, 0.0024], ["Ga", 0.0011, 0.0016, 0.0008], ["Ga", 0.1701, 0.3377, 0.9947], ["Ga", 0.3396, 0.669, 0.0002], ["Ga", 0.333, 0.1642, 0.0016], ["Ga", 0.4977, 0.5012, 0.9992], ["Ga", 0.6678, 0.836, 0.0001], ["Ga", 0.5012, 0.0008, 0.0019], ["Ga", 0.6659, 0.3325, 0.0019], ["Ga", 0.8307, 0.6701, 0.0014], ["Ga", 0.8325, 0.1696, 0.0021], ["N", 0.1673, 0.6646, 0.0132], ["N", 0.3349, 0.9987, 0.0156], ["N", 0.167, 0.1719, 0.0124], ["N", 0.3293, 0.4965, 0.0131], ["N", 0.5046, 0.8378, 0.0148], ["N", 0.4987, 0.3335, 0.0135], ["N", 0.6611, 0.6678, 0.0139], ["N", 0.8341, 0.9995, 0.0144], ["N", 0.665, 0.1649, 0.0155], ["N", 0.8305, 0.5038, 0.015], ["N", 0.0034, 0.8366, 0.0141], ["N", 0.0046, 0.3392, 0.0119], ["Ga", 0.1671, 0.6659, 0.0557], ["Ga", 0.334, 1.0, 0.0568], ["Ga", 0.1667, 0.1685, 0.0551], ["Ga", 0.3322, 0.4985, 0.055], ["Ga", 0.501, 0.834, 0.0562], ["Ga", 0.5, 0.3338, 0.0557], ["Ga", 0.6651, 0.6667, 0.0558], ["Ga", 0.8329, 0.9992, 0.0561], ["Ga", 0.6662, 0.166, 0.0567], ["Ga", 0.8332, 0.5006, 0.0564], ["Ga", 0.0005, 0.8341, 0.0561], ["Ga", 0.0024, 0.3348, 0.0549], ["N", 0.0, 0.5, 0.0695], ["N", 0.1667, 0.8333, 0.0695], ["N", 0.0, 0.0, 0.0695], ["N", 0.1667, 0.3333, 0.0695], ["N", 0.3333, 0.6667, 0.0695], ["N", 0.3333, 0.1667, 0.0695], ["N", 0.5, 0.5, 0.0695], ["N", 0.6667, 0.8333, 0.0695], ["N", 0.5, 0.0, 0.0695], ["N", 0.6667, 0.3333, 0.0695], ["N", 0.8333, 0.6667, 0.0695], ["N", 0.8333, 0.1667, 0.0695], ["Ga", 0.0, 0.5, 0.1115], ["Ga", 0.1667, 0.8333, 0.1115], ["Ga", 0.0, 0.0, 0.1115], ["Ga", 0.1667, 0.3333, 0.1115], ["Ga", 0.3333, 0.6667, 0.1115], ["Ga", 0.3333, 0.1667, 0.1115], ["Ga", 0.5, 0.5, 0.1115], ["Ga", 0.6667, 0.8333, 0.1115], ["Ga", 0.5, 0.0, 0.1115], ["Ga", 0.6667, 0.3333, 0.1115], ["Ga", 0.8333, 0.6667, 0.1115], ["Ga", 0.8333, 0.1667, 0.1115], ["N", 0.1667, 0.6667, 0.1253], ["N", 0.3333, 1.0, 0.1253], ["N", 0.1667, 0.1667, 0.1253], ["N", 0.3333, 0.5, 0.1253], ["N", 0.5, 0.8333, 0.1253], ["N", 0.5, 0.3333, 0.1253], ["N", 0.6667, 0.6667, 0.1253], ["N", 0.8333, 1.0, 0.1253], ["N", 0.6667, 0.1667, 0.1253], ["N", 0.8333, 0.5, 0.1253], ["N", 0.0, 0.8333, 0.1253], ["N", 1.0, 0.3333, 0.1253], ["Ga", 0.1667, 0.6667, 0.1673], ["Ga", 0.3333, 1.0, 0.1673], ["Ga", 0.1667, 0.1667, 0.1673], ["Ga", 0.3333, 0.5, 0.1673], ["Ga", 0.5, 0.8333, 0.1673], ["Ga", 0.5, 0.3333, 0.1673], ["Ga", 0.6667, 0.6667, 0.1673], ["Ga", 0.8333, 1.0, 0.1673], ["Ga", 0.6667, 0.1667, 0.1673], ["Ga", 0.8333, 0.5, 0.1673], ["Ga", 0.0, 0.8333, 0.1673], ["Ga", 1.0, 0.3333, 0.1673], ["N", 0.0, 0.5, 0.1811], ["N", 0.1667, 0.8333, 0.1811], ["N", 0.0, 0.0, 0.1811], ["N", 0.1667, 0.3333, 0.1811], ["N", 0.3333, 0.6667, 0.1811], ["N", 0.3333, 0.1667, 0.1811], ["N", 0.5, 0.5, 0.1811], ["N", 0.6667, 0.8333, 0.1811], ["N", 0.5, 0.0, 0.1811], ["N", 0.6667, 0.3333, 0.1811], ["N", 0.8333, 0.6667, 0.1811], ["N", 0.8333, 0.1667, 0.1811], ["Ga", 0.0, 0.5, 0.2231], ["Ga", 0.1667, 0.8333, 0.2231], ["Ga", 0.0, 0.0, 0.2231], ["Ga", 0.1667, 0.3333, 0.2231], ["Ga", 0.3333, 0.6667, 0.2231], ["Ga", 0.3333, 0.1667, 0.2231], ["Ga", 0.5, 0.5, 0.2231], ["Ga", 0.6667, 0.8333, 0.2231], ["Ga", 0.5, 0.0, 0.2231], ["Ga", 0.6667, 0.3333, 0.2231], ["Ga", 0.8333, 0.6667, 0.2231], ["Ga", 0.8333, 0.1667, 0.2231], ["N", 0.1667, 0.6667, 0.2368], ["N", 0.3333, 1.0, 0.2368], ["N", 0.1667, 0.1667, 0.2368], ["N", 0.3333, 0.5, 0.2368], ["N", 0.5, 0.8333, 0.2368], ["N", 0.5, 0.3333, 0.2368], ["N", 0.6667, 0.6667, 0.2368], ["N", 0.8333, 1.0, 0.2368], ["N", 0.6667, 0.1667, 0.2368], ["N", 0.8333, 0.5, 0.2368], ["N", 0.0, 0.8333, 0.2368], ["N", 1.0, 0.3333, 0.2368], ["H", 0.3333, 1.0, 0.2587], ["H", 0.1667, 0.1667, 0.2587], ["H", 0.3333, 0.5, 0.2587], ["H", 0.5, 0.8333, 0.2587], ["H", 0.6667, 0.6667, 0.2587], ["H", 0.6667, 0.1667, 0.2587], ["H", 0.8333, 0.5, 0.2587], ["H", 0.0, 0.8333, 0.2587], ["H", 1.0, 0.3333, 0.2587], ["N", 0.9542, 0.8505, 0.8164], ["O", 0.0871, 0.2408, 0.7384], ["Al", 0.9868, 0.0504, 0.8821], ["O", 0.7686, 0.6103, 0.8627], ["Si", 0.8273, 0.6751, 0.9327], ["Al", 0.1821, 0.1726, 0.7578], ["O", 0.8467, 0.1659, 0.9635], ["O", 0.7938, 0.8552, 0.7238], ["O", 0.4916, 0.4876, 0.9602], ["O", 0.985, 0.7387, 0.9215], ["Al", 0.6656, 0.9177, 0.7135], ["Al", 0.1015, 0.1553, 0.9336], ["Al", 0.9013, 0.3822, 0.6976], ["O", 0.5102, 0.3729, 0.6641], ["O", 0.8554, 0.3431, 0.919], ["Si", 0.7726, 0.0664, 0.8433], ["O", 0.8242, 0.7224, 0.9652], ["Si", 0.2967, 0.7631, 0.8428], ["Si", 0.515, 0.2467, 0.8406], ["Al", 0.8878, 0.6973, 0.7921], ["N", 0.9513, 0.1016, 0.8433], ["Si", 0.8425, 0.0351, 0.9479], ["O", 0.4896, 0.8055, 0.9084], ["Al", 0.5611, 0.5079, 0.7787], ["Al", 0.7699, 0.5212, 0.8318], ["Al", 0.177, 0.4638, 0.9215], ["O", 0.4326, 0.3237, 0.8264], ["Si", 0.1028, 0.2482, 0.701], ["N", 0.7137, 0.2369, 0.6913], ["O", 0.2097, 0.3282, 0.8417], ["O", 0.2006, 0.0828, 0.8418], ["O", 0.3358, 0.2143, 0.7421], ["Si", 0.3271, 0.9852, 0.9491], ["Al", 0.505, 0.8358, 0.9447], ["O", 0.6951, 0.3061, 0.9651], ["O", 0.3058, 0.1362, 0.6439], ["O", 0.7493, 0.5066, 0.9297], ["O", 0.6961, 0.322, 0.6426], ["Al", 0.0857, 0.6835, 0.9387], ["O", 0.4562, 0.1984, 0.8721], ["O", 0.2035, 0.9165, 0.7919], ["O", 0.1753, 0.6134, 0.9246], ["O", 0.6879, 0.8408, 0.6382], ["Si", 0.4355, 0.672, 0.8879], ["O", 0.9272, 0.1908, 0.7875], ["O", 0.1336, 0.4732, 0.7753], ["Si", 0.1338, 0.8777, 0.7594], ["Si", 0.2891, 0.5273, 0.7602], ["Al", 0.1417, 0.9145, 0.8269], ["O", 0.8545, 0.3287, 0.737], ["O", 0.7197, 0.9013, 0.8323], ["O", 0.3601, 0.6986, 0.7559], ["O", 0.2191, 0.8296, 0.6437], ["Si", 0.5275, 0.0124, 0.8159], ["Al", 0.9742, 0.9293, 0.7139], ["O", 0.0236, 0.3308, 0.6919], ["Al", 0.0718, 0.5383, 0.8035], ["O", 0.5701, 0.6767, 0.8723], ["Si", 0.8705, 0.6652, 0.6785], ["O", 0.1903, 0.8194, 0.85], ["O", 0.7947, 0.1261, 0.6372], ["O", 0.325, 0.3754, 0.6309], ["Al", 0.0463, 0.2527, 0.8149], ["O", 0.3556, 0.025, 0.6936], ["O", 0.326, 0.0016, 0.9156], ["O", 0.2846, 0.5009, 0.7259], ["O", 0.178, 0.2077, 0.7956], ["O", 0.5502, 0.7215, 0.7101], ["Si", 0.3768, 0.4148, 0.936], ["O", 0.988, 0.8007, 0.695], ["O", 0.745, 0.9974, 0.6816], ["O", 0.0776, 0.3635, 0.8906], ["O", 0.4012, 0.6884, 0.9641], ["O", 0.6789, 0.3486, 0.8392], ["O", 0.3911, 0.4923, 0.7794], ["O", 0.1945, 0.8326, 0.9617], ["O", 0.9842, 0.0262, 0.9607], ["O", 0.0469, 0.4112, 0.83], ["Al", 0.3334, 0.1465, 0.8981], ["N", 0.5344, 0.1345, 0.7396], ["O", 0.7656, 0.1298, 0.8737], ["Si", 0.3479, 0.2964, 0.6589], ["O", 0.4663, 0.9718, 0.9602], ["O", 0.0195, 0.0822, 0.6968], ["O", 0.5041, 0.0343, 0.6423], ["N", 0.3002, 0.6341, 0.8642], ["O", 0.306, 0.1057, 0.9641], ["O", 0.6498, 0.6172, 0.7499], ["O", 0.083, 0.9884, 0.7471], ["Al", 0.9219, 0.2206, 0.7523], ["O", 0.7178, 0.6303, 0.6917], ["Si", 0.2659, 0.2333, 0.8262], ["O", 0.4607, 0.111, 0.82], ["Si", 0.696, 0.1886, 0.7264], ["O", 0.7094, 0.5901, 0.8034], ["O", 0.8657, 0.8739, 0.8702], ["O", 0.9588, 0.5302, 0.9612], ["Si", 0.8077, 0.4114, 0.9429], ["N", 0.9203, 0.0994, 0.9153], ["O", 0.2495, 0.6836, 0.689], ["Al", 0.6742, 0.16, 0.6559], ["O", 0.9602, 0.0226, 0.6414], ["O", 0.7535, 0.0789, 0.7358], ["O", 0.8667, 0.6746, 0.6444], ["O", 0.6936, 0.1116, 0.821], ["O", 0.3614, 0.5235, 0.9108], ["O", 0.9857, 0.733, 0.761], ["O", 0.4573, 0.8906, 0.841], ["Si", 0.6718, 0.6857, 0.7195], ["Al", 0.6531, 0.3757, 0.6821], ["Al", 0.1694, 0.4487, 0.858], ["Si", 0.7289, 0.7111, 0.8787], ["Si", 0.8763, 0.9207, 0.8337], ["O", 0.1465, 0.1009, 0.9007], ["O", 0.5575, 0.3516, 0.7731], ["O", 0.3428, 0.6737, 0.6385], ["Si", 0.4052, 0.9833, 0.7228], ["O", 0.065, 0.5502, 0.6441], ["O", 0.4889, 0.8978, 0.7149], ["O", 0.7402, 0.7257, 0.9132], ["O", 0.3854, 0.2972, 0.9188], ["O", 0.2499, 0.296, 0.6844], ["Al", 0.3407, 0.001, 0.6577], ["O", 0.6876, 0.8982, 0.9576], ["O", 0.9335, 0.5769, 0.811], ["Si", 0.805, 0.9884, 0.6511], ["O", 0.494, 0.9368, 0.786], ["N", 0.2677, 0.8752, 0.7436], ["O", 0.5909, 0.374, 0.7169], ["O", 0.8574, 0.512, 0.6874], ["Al", 0.3291, 0.816, 0.7757], ["Si", 0.2165, 0.6756, 0.6554], ["Al", 0.3697, 0.6856, 0.7151], ["O", 0.2415, 0.6981, 0.8088], ["Si", 0.5028, 0.2737, 0.7429], ["Al", 0.89, 0.2381, 0.8982], ["N", 0.1971, 0.34, 0.9494]]}, "structure_after_r2scan": {"lattice_angstrom": [[9.567, 5.524, 0.0], [-9.567, 5.524, 0.0], [0.0, 0.0, 46.569]], "sites_fractional": [["Ga", 0.0081, 0.507, 0.6057], ["Ga", 0.1674, 0.8303, 0.603], ["Ga", 0.9933, 0.0004, 0.6037], ["Ga", 0.1805, 0.3385, 0.6016], ["Ga", 0.3364, 0.6709, 0.6], ["Ga", 0.3289, 0.1636, 0.6022], ["Ga", 0.4839, 0.4886, 0.6022], ["Ga", 0.6651, 0.8292, 0.6002], ["Ga", 0.5035, 0.0028, 0.6019], ["Ga", 0.6712, 0.3351, 0.6044], ["Ga", 0.8336, 0.6654, 0.606], ["Ga", 0.834, 0.1654, 0.5986], ["N", 0.167, 0.6689, 0.5876], ["N", 0.3327, 0.9991, 0.5893], ["N", 0.1635, 0.1635, 0.5888], ["N", 0.3344, 0.5065, 0.5857], ["N", 0.5028, 0.8382, 0.5877], ["N", 0.5, 0.3298, 0.59], ["N", 0.6613, 0.6554, 0.5905], ["N", 0.832, 0.9979, 0.586], ["N", 0.6674, 0.1697, 0.5876], ["N", 0.8385, 0.5019, 0.5905], ["N", 0.0003, 0.8346, 0.591], ["N", 0.0074, 0.3371, 0.5911], ["Ga", 0.1661, 0.6668, 0.5466], ["Ga", 0.333, 0.9994, 0.547], ["Ga", 0.1655, 0.1655, 0.5469], ["Ga", 0.3339, 0.5012, 0.5452], ["Ga", 0.5006, 0.8345, 0.5463], ["Ga", 0.5008, 0.3329, 0.5474], ["Ga", 0.6663, 0.6643, 0.5476], ["Ga", 0.8337, 0.9995, 0.5456], ["Ga", 0.666, 0.1672, 0.5464], ["Ga", 0.8345, 0.5006, 0.5482], ["Ga", 0.9999, 0.8335, 0.5481], ["Ga", 0.0022, 0.3356, 0.5476], ["N", 0.0, 0.5, 0.533], ["N", 0.1667, 0.8333, 0.533], ["N", 0.0, 0.0, 0.533], ["N", 0.1667, 0.3333, 0.533], ["N", 0.3333, 0.6667, 0.533], ["N", 0.3333, 0.1667, 0.533], ["N", 0.5, 0.5, 0.533], ["N", 0.6667, 0.8333, 0.533], ["N", 0.5, 0.0, 0.533], ["N", 0.6667, 0.3333, 0.533], ["N", 0.8333, 0.6667, 0.533], ["N", 0.8333, 0.1667, 0.533], ["Ga", 0.0, 0.5, 0.491], ["Ga", 0.1667, 0.8333, 0.491], ["Ga", 0.0, 0.0, 0.491], ["Ga", 0.1667, 0.3333, 0.491], ["Ga", 0.3333, 0.6667, 0.491], ["Ga", 0.3333, 0.1667, 0.491], ["Ga", 0.5, 0.5, 0.491], ["Ga", 0.6667, 0.8333, 0.491], ["Ga", 0.5, 0.0, 0.491], ["Ga", 0.6667, 0.3333, 0.491], ["Ga", 0.8333, 0.6667, 0.491], ["Ga", 0.8333, 0.1667, 0.491], ["N", 0.1667, 0.6667, 0.4772], ["N", 0.3333, 1.0, 0.4772], ["N", 0.1667, 0.1667, 0.4772], ["N", 0.3333, 0.5, 0.4772], ["N", 0.5, 0.8333, 0.4772], ["N", 0.5, 0.3333, 0.4772], ["N", 0.6667, 0.6667, 0.4772], ["N", 0.8333, 1.0, 0.4772], ["N", 0.6667, 0.1667, 0.4772], ["N", 0.8333, 0.5, 0.4772], ["N", 0.0, 0.8333, 0.4772], ["N", 1.0, 0.3333, 0.4772], ["Ga", 0.1667, 0.6667, 0.4352], ["Ga", 0.3333, 1.0, 0.4352], ["Ga", 0.1667, 0.1667, 0.4352], ["Ga", 0.3333, 0.5, 0.4352], ["Ga", 0.5, 0.8333, 0.4352], ["Ga", 0.5, 0.3333, 0.4352], ["Ga", 0.6667, 0.6667, 0.4352], ["Ga", 0.8333, 1.0, 0.4352], ["Ga", 0.6667, 0.1667, 0.4352], ["Ga", 0.8333, 0.5, 0.4352], ["Ga", 0.0, 0.8333, 0.4352], ["Ga", 1.0, 0.3333, 0.4352], ["N", 0.0, 0.5, 0.4214], ["N", 0.1667, 0.8333, 0.4214], ["N", 0.0, 0.0, 0.4214], ["N", 0.1667, 0.3333, 0.4214], ["N", 0.3333, 0.6667, 0.4214], ["N", 0.3333, 0.1667, 0.4214], ["N", 0.5, 0.5, 0.4214], ["N", 0.6667, 0.8333, 0.4214], ["N", 0.5, 0.0, 0.4214], ["N", 0.6667, 0.3333, 0.4214], ["N", 0.8333, 0.6667, 0.4214], ["N", 0.8333, 0.1667, 0.4214], ["Ga", 0.0, 0.5, 0.3794], ["Ga", 0.1667, 0.8333, 0.3794], ["Ga", 0.0, 0.0, 0.3794], ["Ga", 0.1667, 0.3333, 0.3794], ["Ga", 0.3333, 0.6667, 0.3794], ["Ga", 0.3333, 0.1667, 0.3794], ["Ga", 0.5, 0.5, 0.3794], ["Ga", 0.6667, 0.8333, 0.3794], ["Ga", 0.5, 0.0, 0.3794], ["Ga", 0.6667, 0.3333, 0.3794], ["Ga", 0.8333, 0.6667, 0.3794], ["Ga", 0.8333, 0.1667, 0.3794], ["N", 0.1667, 0.6667, 0.3657], ["N", 0.3333, 1.0, 0.3657], ["N", 0.1667, 0.1667, 0.3657], ["N", 0.3333, 0.5, 0.3657], ["N", 0.5, 0.8333, 0.3657], ["N", 0.5, 0.3333, 0.3657], ["N", 0.6667, 0.6667, 0.3657], ["N", 0.8333, 1.0, 0.3657], ["N", 0.6667, 0.1667, 0.3657], ["N", 0.8333, 0.5, 0.3657], ["N", 0.0, 0.8333, 0.3657], ["N", 1.0, 0.3333, 0.3657], ["H", 0.3333, 1.0, 0.3438], ["H", 0.1667, 0.1667, 0.3438], ["H", 0.3333, 0.5, 0.3438], ["H", 0.5, 0.8333, 0.3438], ["H", 0.6667, 0.6667, 0.3438], ["H", 0.6667, 0.1667, 0.3438], ["H", 0.8333, 0.5, 0.3438], ["H", 0.0, 0.8333, 0.3438], ["H", 1.0, 0.3333, 0.3438], ["Ga", 0.9933, 0.5011, 0.0], ["Ga", 0.1683, 0.832, 0.0022], ["Ga", 0.0006, 0.0006, 0.0005], ["Ga", 0.1692, 0.3362, 0.9945], ["Ga", 0.3394, 0.6676, 1.0], ["Ga", 0.3324, 0.1623, 0.0013], ["Ga", 0.4971, 0.4993, 0.9987], ["Ga", 0.6671, 0.8347, 0.9996], ["Ga", 0.5003, 0.9991, 0.0015], ["Ga", 0.6655, 0.331, 0.0015], ["Ga", 0.8296, 0.6686, 0.0012], ["Ga", 0.8319, 0.1679, 0.0018], ["N", 0.1666, 0.6631, 0.013], ["N", 0.3343, 0.9968, 0.0155], ["N", 0.1668, 0.1705, 0.0123], ["N", 0.3293, 0.4953, 0.013], ["N", 0.5044, 0.8369, 0.0147], ["N", 0.4983, 0.3319, 0.0133], ["N", 0.6604, 0.6665, 0.0137], ["N", 0.8337, 0.9982, 0.0143], ["N", 0.6646, 0.1635, 0.0152], ["N", 0.83, 0.5024, 0.0148], ["N", 0.0027, 0.8355, 0.0138], ["N", 0.0037, 0.3378, 0.0119], ["Ga", 0.167, 0.6657, 0.0555], ["Ga", 0.334, 0.9998, 0.0567], ["Ga", 0.1666, 0.1685, 0.0549], ["Ga", 0.3321, 0.4983, 0.0549], ["Ga", 0.5011, 0.8341, 0.0561], ["Ga", 0.5, 0.3338, 0.0555], ["Ga", 0.6649, 0.6666, 0.0556], ["Ga", 0.8328, 0.999, 0.0559], ["Ga", 0.6661, 0.1658, 0.0565], ["Ga", 0.833, 0.5005, 0.0562], ["Ga", 0.0004, 0.834, 0.0559], ["Ga", 0.0023, 0.3347, 0.0548], ["N", 0.0, 0.5, 0.0695], ["N", 0.1667, 0.8333, 0.0695], ["N", 0.0, 0.0, 0.0695], ["N", 0.1667, 0.3333, 0.0695], ["N", 0.3333, 0.6667, 0.0695], ["N", 0.3333, 0.1667, 0.0695], ["N", 0.5, 0.5, 0.0695], ["N", 0.6667, 0.8333, 0.0695], ["N", 0.5, 0.0, 0.0695], ["N", 0.6667, 0.3333, 0.0695], ["N", 0.8333, 0.6667, 0.0695], ["N", 0.8333, 0.1667, 0.0695], ["Ga", 0.0, 0.5, 0.1115], ["Ga", 0.1667, 0.8333, 0.1115], ["Ga", 0.0, 0.0, 0.1115], ["Ga", 0.1667, 0.3333, 0.1115], ["Ga", 0.3333, 0.6667, 0.1115], ["Ga", 0.3333, 0.1667, 0.1115], ["Ga", 0.5, 0.5, 0.1115], ["Ga", 0.6667, 0.8333, 0.1115], ["Ga", 0.5, 0.0, 0.1115], ["Ga", 0.6667, 0.3333, 0.1115], ["Ga", 0.8333, 0.6667, 0.1115], ["Ga", 0.8333, 0.1667, 0.1115], ["N", 0.1667, 0.6667, 0.1253], ["N", 0.3333, 1.0, 0.1253], ["N", 0.1667, 0.1667, 0.1253], ["N", 0.3333, 0.5, 0.1253], ["N", 0.5, 0.8333, 0.1253], ["N", 0.5, 0.3333, 0.1253], ["N", 0.6667, 0.6667, 0.1253], ["N", 0.8333, 1.0, 0.1253], ["N", 0.6667, 0.1667, 0.1253], ["N", 0.8333, 0.5, 0.1253], ["N", 0.0, 0.8333, 0.1253], ["N", 1.0, 0.3333, 0.1253], ["Ga", 0.1667, 0.6667, 0.1673], ["Ga", 0.3333, 1.0, 0.1673], ["Ga", 0.1667, 0.1667, 0.1673], ["Ga", 0.3333, 0.5, 0.1673], ["Ga", 0.5, 0.8333, 0.1673], ["Ga", 0.5, 0.3333, 0.1673], ["Ga", 0.6667, 0.6667, 0.1673], ["Ga", 0.8333, 1.0, 0.1673], ["Ga", 0.6667, 0.1667, 0.1673], ["Ga", 0.8333, 0.5, 0.1673], ["Ga", 0.0, 0.8333, 0.1673], ["Ga", 1.0, 0.3333, 0.1673], ["N", 0.0, 0.5, 0.1811], ["N", 0.1667, 0.8333, 0.1811], ["N", 0.0, 0.0, 0.1811], ["N", 0.1667, 0.3333, 0.1811], ["N", 0.3333, 0.6667, 0.1811], ["N", 0.3333, 0.1667, 0.1811], ["N", 0.5, 0.5, 0.1811], ["N", 0.6667, 0.8333, 0.1811], ["N", 0.5, 0.0, 0.1811], ["N", 0.6667, 0.3333, 0.1811], ["N", 0.8333, 0.6667, 0.1811], ["N", 0.8333, 0.1667, 0.1811], ["Ga", 0.0, 0.5, 0.2231], ["Ga", 0.1667, 0.8333, 0.2231], ["Ga", 0.0, 0.0, 0.2231], ["Ga", 0.1667, 0.3333, 0.2231], ["Ga", 0.3333, 0.6667, 0.2231], ["Ga", 0.3333, 0.1667, 0.2231], ["Ga", 0.5, 0.5, 0.2231], ["Ga", 0.6667, 0.8333, 0.2231], ["Ga", 0.5, 0.0, 0.2231], ["Ga", 0.6667, 0.3333, 0.2231], ["Ga", 0.8333, 0.6667, 0.2231], ["Ga", 0.8333, 0.1667, 0.2231], ["N", 0.1667, 0.6667, 0.2368], ["N", 0.3333, 1.0, 0.2368], ["N", 0.1667, 0.1667, 0.2368], ["N", 0.3333, 0.5, 0.2368], ["N", 0.5, 0.8333, 0.2368], ["N", 0.5, 0.3333, 0.2368], ["N", 0.6667, 0.6667, 0.2368], ["N", 0.8333, 1.0, 0.2368], ["N", 0.6667, 0.1667, 0.2368], ["N", 0.8333, 0.5, 0.2368], ["N", 0.0, 0.8333, 0.2368], ["N", 1.0, 0.3333, 0.2368], ["H", 0.3333, 1.0, 0.2587], ["H", 0.1667, 0.1667, 0.2587], ["H", 0.3333, 0.5, 0.2587], ["H", 0.5, 0.8333, 0.2587], ["H", 0.6667, 0.6667, 0.2587], ["H", 0.6667, 0.1667, 0.2587], ["H", 0.8333, 0.5, 0.2587], ["H", 0.0, 0.8333, 0.2587], ["H", 1.0, 0.3333, 0.2587], ["N", 0.951, 0.8449, 0.8151], ["O", 0.0811, 0.2381, 0.7381], ["Al", 0.9818, 0.0429, 0.8815], ["O", 0.7647, 0.6026, 0.8625], ["Si", 0.8254, 0.6702, 0.9322], ["Al", 0.1761, 0.1695, 0.7574], ["O", 0.8471, 0.1637, 0.9633], ["O", 0.7879, 0.8554, 0.7233], ["O", 0.4891, 0.4816, 0.9599], ["O", 0.9837, 0.7352, 0.9211], ["Al", 0.6594, 0.9173, 0.7137], ["Al", 0.1009, 0.1518, 0.9328], ["Al", 0.8965, 0.3816, 0.6983], ["O", 0.5075, 0.3731, 0.6634], ["O", 0.8513, 0.336, 0.9185], ["Si", 0.7671, 0.0567, 0.8429], ["O", 0.8209, 0.7155, 0.9647], ["Si", 0.292, 0.7544, 0.8427], ["Si", 0.5113, 0.2407, 0.8407], ["Al", 0.8814, 0.6898, 0.7913], ["N", 0.9457, 0.093, 0.8431], ["Si", 0.8424, 0.033, 0.9475], ["O", 0.4874, 0.8002, 0.9081], ["Al", 0.5558, 0.5087, 0.7787], ["Al", 0.7647, 0.514, 0.8313], ["Al", 0.173, 0.4589, 0.9209], ["O", 0.429, 0.3179, 0.8266], ["Si", 0.0968, 0.2462, 0.701], ["N", 0.7094, 0.2364, 0.6918], ["O", 0.2044, 0.3189, 0.8417], ["O", 0.1972, 0.0739, 0.8406], ["O", 0.3281, 0.211, 0.741], ["Si", 0.3252, 0.9811, 0.9488], ["Al", 0.5039, 0.8326, 0.9442], ["O", 0.6915, 0.3034, 0.9646], ["O", 0.3036, 0.1353, 0.6437], ["O", 0.7491, 0.5021, 0.9285], ["O", 0.6918, 0.3169, 0.6428], ["Al", 0.0837, 0.6797, 0.9385], ["O", 0.454, 0.1948, 0.8725], ["O", 0.1955, 0.8948, 0.7913], ["O", 0.1731, 0.6089, 0.9246], ["O", 0.6869, 0.8407, 0.6383], ["Si", 0.4326, 0.6659, 0.8876], ["O", 0.9231, 0.1841, 0.7876], ["O", 0.1248, 0.4665, 0.7747], ["Si", 0.1247, 0.8707, 0.7584], ["Si", 0.283, 0.5268, 0.7603], ["Al", 0.1358, 0.9039, 0.8264], ["O", 0.8508, 0.328, 0.7374], ["O", 0.7153, 0.8925, 0.8314], ["O", 0.3452, 0.6967, 0.7559], ["O", 0.2172, 0.8295, 0.6435], ["Si", 0.5216, 0.005, 0.8158], ["Al", 0.9678, 0.9283, 0.7141], ["O", 0.0189, 0.3304, 0.6915], ["Al", 0.0659, 0.5298, 0.8036], ["O", 0.567, 0.6702, 0.872], ["Si", 0.8642, 0.6636, 0.6788], ["O", 0.1858, 0.8113, 0.8499], ["O", 0.7931, 0.1257, 0.6372], ["O", 0.3214, 0.3736, 0.6309], ["Al", 0.0412, 0.2444, 0.8149], ["O", 0.3585, 0.0303, 0.6933], ["O", 0.3222, 0.9949, 0.9154], ["O", 0.2822, 0.5012, 0.7259], ["O", 0.1753, 0.2036, 0.7952], ["O", 0.5442, 0.721, 0.7103], ["Si", 0.3728, 0.4096, 0.9359], ["O", 0.9823, 0.8011, 0.6947], ["O", 0.7362, 0.9973, 0.6813], ["O", 0.0739, 0.3569, 0.8903], ["O", 0.4017, 0.6865, 0.964], ["O", 0.6753, 0.3414, 0.8388], ["O", 0.3869, 0.4948, 0.7794], ["O", 0.1925, 0.8287, 0.9615], ["O", 0.984, 0.0241, 0.9604], ["O", 0.0426, 0.4032, 0.83], ["Al", 0.3276, 0.1385, 0.8977], ["N", 0.5293, 0.1347, 0.7399], ["O", 0.7599, 0.1201, 0.8734], ["Si", 0.344, 0.2948, 0.6589], ["O", 0.4646, 0.9684, 0.9598], ["O", 0.0123, 0.08, 0.6964], ["O", 0.502, 0.0326, 0.6422], ["N", 0.2969, 0.6264, 0.8642], ["O", 0.3052, 0.1019, 0.964], ["O", 0.6478, 0.6189, 0.7501], ["O", 0.0752, 0.9847, 0.7475], ["Al", 0.9175, 0.2195, 0.7527], ["O", 0.7122, 0.6308, 0.6917], ["Si", 0.2624, 0.2262, 0.8258], ["O", 0.4558, 0.1043, 0.8204], ["Si", 0.691, 0.1881, 0.7271], ["O", 0.7042, 0.5847, 0.8034], ["O", 0.8624, 0.866, 0.8696], ["O", 0.9562, 0.5251, 0.9607], ["Si", 0.8055, 0.4065, 0.9423], ["N", 0.9176, 0.094, 0.9148], ["O", 0.2448, 0.6832, 0.689], ["Al", 0.672, 0.1559, 0.6568], ["O", 0.9575, 0.022, 0.6413], ["O", 0.7489, 0.0781, 0.7359], ["O", 0.86, 0.6714, 0.6445], ["O", 0.6883, 0.1027, 0.8206], ["O", 0.3585, 0.5178, 0.9106], ["O", 0.9757, 0.7269, 0.7597], ["O", 0.4525, 0.8822, 0.8408], ["Si", 0.6659, 0.6855, 0.7196], ["Al", 0.6474, 0.3722, 0.6821], ["Al", 0.1665, 0.4411, 0.8576], ["Si", 0.7256, 0.7041, 0.8783], ["Si", 0.8722, 0.9124, 0.833], ["O", 0.1413, 0.0925, 0.9], ["O", 0.5479, 0.3509, 0.7726], ["O", 0.3396, 0.6732, 0.6385], ["Si", 0.401, 0.9839, 0.7229], ["O", 0.0625, 0.5506, 0.6437], ["O", 0.4831, 0.8967, 0.7152], ["O", 0.7379, 0.7206, 0.9129], ["O", 0.3746, 0.288, 0.9187], ["O", 0.244, 0.293, 0.6842], ["Al", 0.3391, 0.0004, 0.6577], ["O", 0.6868, 0.8966, 0.9572], ["O", 0.9273, 0.5685, 0.8102], ["Si", 0.8026, 0.9883, 0.6514], ["O", 0.4839, 0.9316, 0.7857], ["N", 0.26, 0.8753, 0.7422], ["O", 0.5826, 0.3728, 0.7164], ["O", 0.8521, 0.5107, 0.6875], ["Al", 0.3158, 0.8158, 0.7761], ["Si", 0.2134, 0.675, 0.6555], ["Al", 0.3637, 0.687, 0.7156], ["O", 0.2356, 0.6872, 0.8093], ["Si", 0.4954, 0.2728, 0.7425], ["Al", 0.8855, 0.2312, 0.8975], ["N", 0.194, 0.3371, 0.9492]]}, "definitions": "The barrier for holes is the channel's valence edge less the insulator's, and that for electrons is the insulator's conduction edge less the channel's. By our own rule, the glass's valence edge passes over one filled level for every 20 anions, which in oxides usually puts it 0.2 to 0.7 eV under the highest, and with nitrogen can put it further. Its conduction edge passes over up to as many empty levels that are spread over fewer than ten atoms.", "run_times": ["r²SCAN and HSE06 on the channel's crystal (4 atoms): 11 s on 16 vCPUs (Intel Xeon).", "melt, quench and vibrations of the glass with PET-MAD, 6 runs (123 atoms): 2,632 to 2,763 s each on 4 vCPUs (AMD EPYC).", "r²SCAN relaxation of the glass in the DFT code, 6 runs (123 atoms): 181 to 323 s each on 16 vCPUs (AMD EPYC, Intel Xeon).", "levels of the glass in the DFT code, once with HSE06 and twice with dielectric-dependent PBE0, 6 runs (123 atoms): 155 to 327 s each on 16 vCPUs (AMD EPYC).", "melt and quench of the insulator on the channel with PET-MAD, 10 runs (305 atoms): 1,427 to 2,231 s each on 16 vCPUs (AMD EPYC).", "r²SCAN relaxation of the stack in the DFT code, 10 runs (395 atoms): 402 to 655 s each on 16 vCPUs (AMD EPYC, Intel Xeon)."]}